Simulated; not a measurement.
{"series": "SiIN(C(CH3)(NCH(CH3)2))(CH(CH3)2)* → SiN(C(CH3)(NCH(CH3)2))(CH(CH3)2)* + I*, on the clean faces of conductors", "what_changes": "the face", "about": "These values are gathered from the members' own records, and the series may have further members that aren't given here. A pair of members is compared in the methods that have both. The methods disagree on it if two put it in opposite orders, each by more than any stated margin, and it's otherwise too close to tell if one is within that margin. Signs are counted likewise. A percentage is null where the mean size is within the margin. Agreement between methods doesn't show that they're right.", "quantities": [{"quantity": "the reaction's energy, in eV", "methods_and_checks": ["Plane-wave PAW DFT. rev-vdW-DF2 made the structures and vibrations, from starts that learned potentials proposed, and r²SCAN+rVV10, optB88-vdW and RPBE are single points on those structures. optB88-vdW is close kin to rev-vdW-DF2, so their agreement shows little, and RPBE has no dispersion, so it binds large fragments too weakly. A star marks what is adsorbed. Each fragment is alone in its cell on a clean face, where a film that grows is crowded and rough. Energies are electronic, with no zero-point energy unless they say so. Against 9 binding energies of H, O and small molecules on Ru, Rh and Ir, derived from measurements, the mean absolute error was 0.33 eV (29% of the mean size) in rev-vdW-DF2, 0.49 (43%) in r²SCAN+rVV10, 0.33 (29%) in optB88-vdW and 0.29 (25%) in RPBE. In rev-vdW-DF2, all of them were too strong. RPBE's error is mostly that of NH₃ and two alkanes, which it binds too weakly or not at all. In rev-vdW-DF2, 7 differences between them of over 0.2 eV (0.61 on average) were 25% off, and 100% had the right sign. So rev-vdW-DF2 missed our pass mark (0.2 eV and 25%, with differences under 50% off and 85% right in sign). Trends between faces are barely tested. No measured case had a halogen, a precursor or a large ligand, or was on Mo or a compound."], "members": [{"member": "CoSi(100)", "rev-vdW-DF2": 0.13, "r²SCAN+rVV10": 0.09, "optB88-vdW": 0.13}, {"member": "CoSi₂(110)", "rev-vdW-DF2": -0.97, "r²SCAN+rVV10": -1.13, "optB88-vdW": -0.8}, {"member": "CoSi₂(111)", "rev-vdW-DF2": -0.59, "r²SCAN+rVV10": -0.87, "optB88-vdW": -0.39}, {"member": "NiSi(010)", "note": "SiN(C(CH3)(NCH(CH3)2))(CH(CH3)2)* moves distant atoms of the slab by up to 0.48 Å, so its energy may include a change of the face itself. ", "rev-vdW-DF2": -0.66, "r²SCAN+rVV10": -0.75, "optB88-vdW": -0.54}, {"member": "NiSi(111)", "note": "SiIN(C(CH3)(NCH(CH3)2))(CH(CH3)2)* moves an atom of the slab by 0.86 Å, so it doesn't simply lie on the face as that was cut.", "rev-vdW-DF2": -0.95, "r²SCAN+rVV10": -1.05, "optB88-vdW": -0.9}, {"member": "NiSi₂(111)", "rev-vdW-DF2": -0.22, "r²SCAN+rVV10": -0.34, "optB88-vdW": -0.2}, {"member": "δ-Ni₂Si(100)", "note": "SiN(C(CH3)(NCH(CH3)2))(CH(CH3)2)* moves an atom of the slab by 0.82 Å, so it doesn't simply lie on the face as that was cut.", "rev-vdW-DF2": -0.72, "r²SCAN+rVV10": -0.72, "optB88-vdW": -0.67}]}, {"quantity": "the barrier, as the rise from the reactants to the highest of them, the top and the products, in eV"}]}